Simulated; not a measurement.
{"formula": "Mg2Pd3Ag2", "space_group": "R-3m", "property": "optical response and colour of a metal", "method": {"name": "r²SCAN", "program": "dft", "known_error": "In our tests on 21 metals, its reflectance near 633 nm missed the measured one by 4 percentage points in the median, but by 19 to 28 in copper, TiN and AuAl₂, and in an earlier test by 38 in VN."}, "notes": ["The spectrum is that of independent particles, without local fields or spin–orbit coupling. The free electrons' damping isn't calculated, but taken as 0.1 eV. The transitions between bands are smeared by 0.1 eV, and their lifetimes, which would smooth peaks and dips, are left out.", "A reflectance is a flat surface's at normal incidence, and the colour is that of its mirror reflection in daylight. They and ε are means over polarisations. The film is free-standing and has that mean ε, and the sunlight is AM1.5G. The sphere is far smaller than the wavelength, and a value for a range is a mean over photon energy.", "r²SCAN puts the filled d bands of Ag too high, so any transitions from them begin too low, in a true metal by some tenths of an eV.", "The lowest plasmon is taken as the first energy at which ε₁ rises through zero with an ε₂ under 2, or under 5 if that zero is sharp. The strongest peak of energy loss can lie far higher."], "values": {"unscreened_plasma_energy_of_free_electrons_eV": 5.66, "least_unscreened_plasma_energy_over_polarisations_eV": 5.52, "polarisation_of_plasmon_and_onset": "none, as they are those of the mean ε", "lowest_plasmon_eV": 6.8, "interband_onset_eV": null, "reflectance_percent": {"450 nm": 53, "550 nm": 58, "633 nm": 64, "650 nm": 65}, "permittivity_at_633_nm": {"ε1": -8.9, "ε2": 12}, "interband_ε2": {"0.5 eV": 97, "0.75 eV": 37, "1 eV": 22, "1.25 eV": 16, "1.5 eV": 14, "2 eV": 11, "3 eV": 7.5, "5 eV": 3.4}, "plasmonic_quality_−ε1/ε2_at_633_nm": 0.76, "colour_CIELAB": {"L*": 81, "a*": 3, "b*": 6, "C*": 6}, "sunlight_absorbed_by_an_opaque_piece_percent": 31, "daylight_through_a_10_nm_film_percent": 37, "width_of_hyperbolic_range_eV": 0.0, "absorption_of_a_small_sphere_in_water_um2_per_um3": {"400 to 700 nm": 27, "700 to 1350 nm": 5.1}, "mean_interband_ε2_from_800_to_2500_nm": 30}, "structure": {"cell": {"a": 4.451, "c": 20.815}, "sites": [["Mg", "6c", 0, 0, 0.3917], ["Pd", "3a", 0, 0, 0], ["Pd", "6c", 0, 0, 0.2635], ["Ag", "6c", 0, 0, 0.1328]], "relaxed_in": "r²SCAN", "starting_structure": "a calculated one from the Alexandria database"}, "ground_state": {"method": "r²SCAN", "program": "dft", "energy_above_hull_meV_per_atom": 94, "magnetic_order": "none"}, "notes_on_the_results": {"notes": ["The free electrons' plasma energy is 5.66 eV (5.5 across c and 5.9 along c). With the transitions between bands, the lowest plasmon lies at 6.80 eV, where the mean ε₁ rises through zero and ε₂, with the free electrons' part, is 2.0. By axis, the lowest plasmons are: none under 8 eV (a zero at 6.75 eV is too damped) across c and 7.00 eV along c.", "The mean ε₂ of the transitions between bands is already over 1 at 0.3 eV, the lowest energy that is looked at, so no onset is given. A clear window, in which it stays under 1 just above the plasmon, is looked for only where the plasmon lies under 5 eV.", "At 633 nm, depending on the polarisation, it reflects 63% across c and 67% along c, a contrast of 4 points.", "The absorption of a small sphere of it in water has no strong, clear peak between 0.5 and 5 eV, but rises to 115 μm² per μm³ by 5 eV. The sphere's plasmon needs ε₁ near −3.5 and a small ε₂.", "From 6.76 eV to 6.99 eV, ε₁ is negative for one polarisation and positive for another. But to count as hyperbolic it has to be larger in size than ε₂ in both, and no such range is 0.05 eV wide. Within that stretch it comes nearest at 6.84 eV, where ε is 0.11 + 2.0i across c and −0.11 + 1.9i along c."]}, "run_times": {"this_property": ["r²SCAN single point with independent-particle optics (7 atoms, 500 k-points, 108 bands, k·p interpolation between the k-points): 54 s on 4 vCPUs (AMD EPYC)."]}}